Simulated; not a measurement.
{"material": "amorphous SiO₂/largely crystalline HfO₂ with an oxide layer of 75% P and 25% Ga", "family": "dipole layers between amorphous silica and largely crystalline hafnia", "design": {"dopant": "P", "codopant": "Ga", "share": 25}, "added_cations_1e14_per_cm2": {"Ga": 1.81, "P": 5.44}, "method": "Learned potentials made this structure. NEP89 quenched the two films, and PET-MAD relaxed them, and then, with every mass set to 25 u, melted the middle of the stack at 5000 K, held it at 3200 K for 4.5 ps, cooled it to 1400 K in 9 ps and then to 100 K, and relaxed it. r²SCAN at 500 eV (PAW, Γ point, dipole correction) then relaxed it for up to 12 steps, towards 0.12 eV/Å. Atoms tagged 0 stayed where the potentials put them, and those tagged 2 moved as one body. The undoped stacks' and crystalline oxides' values were calculated beforehand in the DFT code, with the same PAW files. A threshold shift is the vacuum step of a blank, which is the same stack with a layer of HfO₂, less this stack's. In trials with P alone, no chain of bonds joined the silica to the hafnia in 3 of 16 cells. The shift of such a cell is that of two separate faces with the oxide between them, and not of a bonded gate stack.", "check_against_measurements": "This method missed its check: for six elements, differences between mean shifts were 0.32 V off, where 0.25 was allowed and predicting no change gives 0.44. That supports a large change's direction, and not its size. The other quantities are unchecked. No measured shift was compared for Ga. No measured shift was compared for P.", "limits": "There is no silicon channel, gate metal or fixed charge, and the layer was put at the interface by hand. The potentials have no explicit long-range electrostatics. PET-MAD's energies favour large dipoles more than r²SCAN's do, so it probably exaggerates differences between layers. The slab's free faces can set its gap. The melt's height is fixed by an assumed volume for each oxide, which the added thickness mostly repeats.", "note": "This is one small glass. Its step scatters from glass to glass by 0.6 to 1.2 V, depending on the layer, so only the mean of many is a prediction. A state's shares are as the DFT code divides it among the atoms, and another division would give other shares.", "zero_of_the_shifts": "The blank only adds HfO₂ to HfO₂, which should shift nothing, yet its vacuum step lies 0.26 ± 0.05 V from that of the stack with no layer, for an unknown cause. So the zero of these shifts is unsure by about that much, and those from the blank were mostly more negative than the measured ones.", "threshold_shift_of_all_cells_V": {"mean": -0.287, "standard_error": 0.1, "cells": 124, "mean_from_the_stack_with_no_layer": -0.021}, "r2SCAN": {"vacuum_step_hafnia_less_silica_eV": -0.251, "slab_gap_eV": 3.827, "highest_filled_state_shares": {"O": 0.94, "Si": 0.0, "Hf": 0.02, "Ga": 0.0, "P": 0.04}, "lowest_empty_state_shares": {"O": 0.56, "Si": 0.06, "Hf": 0.05, "Ga": 0.28, "P": 0.05}, "threshold_shift_V": -1.319, "largest_force_left_eV_per_angstrom": 0.109, "dopants": {"Ga": {"effective_coordination_number": 3.77, "oxygen_bond_angstrom": 1.831, "share_of_its_oxygens_on_Si": 0.14, "share_of_its_oxygens_on_Hf": 0.29}, "P": {"effective_coordination_number": 3.86, "oxygen_bond_angstrom": 1.538, "share_of_its_oxygens_on_Si": 0.12, "share_of_its_oxygens_on_Hf": 0.62}}, "Si_O_Si_bridges": 46, "oxygens_on_one_Si": 4, "O_O_bonds": 0}, "structure_from_the_learned_potentials": {"cell_angstrom": [10.5, 10.5, 30.0], "elements": "O Si Si O O Si Si O O Si O O O O O O Si Si O O O O O Si O O O O O Si O O Si Si Si O O O O O Si O Si O O Si O Si O O O O O O Si Si Si O Si O Si O O O O O Si Si Si O O O O O O O Hf O O Hf Hf O Hf O Hf O O Hf O O O Hf O O Hf O Hf O O Hf O O O O Hf O O O Hf Hf O O O Hf O Hf O Hf O O O Hf O Hf O Hf O O O Hf O O Hf O O Hf O Hf O O O Hf O O Ga P O P O P P O O O O P O O O Ga O O P O O O O O O O", "tags": "01110110100100100000110011110000010110001101001101000110001101001101100012212112121121211212222111121122221221122221211121122112121112212211212211111111111111111111111111", "positions_angstrom": [[3.617, 1.126, 7.443], [0.085, 0.757, 11.769], [7.694, 0.591, 11.815], [7.842, 0.808, 10.203], [2.63, 7.328, 5.616], [5.64, 5.667, 12.252], [2.945, 1.461, 11.522], [6.095, 4.151, 5.853], [6.519, 6.881, 12.914], [1.507, 3.139, 6.239], [9.418, 0.23, 6.07], [2.479, 8.69, 10.001], [2.141, 4.634, 6.0], [0.182, 6.115, 6.062], [5.993, 2.859, 10.23], [10.441, 2.784, 5.906], [6.279, 2.517, 6.043], [1.749, 6.162, 6.392], [7.219, 9.412, 6.922], [8.988, 1.961, 7.993], [3.475, 10.456, 11.807], [9.138, 1.05, 12.468], [2.459, 2.173, 5.342], [8.832, 9.543, 7.022], [6.217, 4.159, 12.458], [4.753, 8.27, 11.203], [8.355, 7.427, 11.114], [2.329, 8.124, 12.416], [9.32, 8.074, 6.626], [2.61, 7.685, 8.712], [4.846, 8.746, 6.383], [6.202, 2.205, 7.642], [6.778, 5.261, 6.844], [7.598, 8.009, 12.482], [9.443, 6.507, 6.998], [10.408, 1.1, 10.184], [6.524, 1.532, 12.396], [1.699, 2.822, 7.834], [9.465, 6.393, 8.629], [7.808, 2.2, 5.592], [0.779, 8.16, 11.964], [5.788, 6.019, 10.644], [3.26, 8.761, 6.159], [0.044, 7.023, 12.942], [5.09, 1.649, 5.327], [9.194, 1.832, 6.368], [2.834, 1.643, 9.927], [3.303, 8.926, 11.38], [9.324, 9.931, 8.521], [9.834, 5.321, 11.188], [3.969, 6.852, 9.025], [2.619, 8.9, 7.637], [6.53, 4.688, 8.343], [0.242, 9.656, 12.074], [5.676, 2.775, 11.811], [3.077, 2.262, 8.47], [6.088, 8.315, 7.289], [6.265, 6.781, 6.799], [9.532, 6.696, 10.234], [1.441, 1.569, 12.167], [3.602, 1.123, 5.812], [4.068, 2.504, 12.091], [8.343, 5.433, 6.499], [1.749, 6.509, 8.0], [7.262, 9.543, 12.097], [8.36, 8.217, 13.938], [5.746, 3.326, 8.72], [9.128, 0.883, 9.215], [5.198, 7.343, 9.937], [5.972, 8.356, 8.922], [3.092, 10.142, 5.309], [4.138, 3.494, 8.57], [3.574, 4.012, 19.766], [0.221, 7.936, 22.667], [0.27, 9.687, 24.622], [9.248, 6.293, 20.818], [1.636, 9.686, 23.147], [9.465, 9.048, 15.966], [3.451, 8.518, 19.282], [6.884, 2.679, 23.166], [10.399, 7.963, 20.521], [5.473, 0.934, 22.677], [5.368, 4.411, 20.56], [1.395, 1.419, 15.083], [9.476, 4.43, 24.258], [8.257, 1.157, 19.258], [8.328, 9.683, 24.687], [10.392, 4.613, 20.594], [9.059, 7.798, 18.748], [7.996, 4.429, 22.879], [7.476, 3.01, 17.235], [6.884, 6.18, 23.165], [3.071, 9.684, 24.682], [8.33, 6.183, 24.687], [1.635, 2.685, 23.145], [6.69, 9.61, 21.001], [5.273, 8.096, 20.556], [1.208, 4.426, 19.073], [3.1, 6.307, 17.448], [6.888, 9.681, 23.161], [9.579, 9.72, 20.708], [5.751, 10.215, 18.451], [5.514, 2.679, 24.638], [5.469, 4.429, 22.679], [1.634, 6.186, 23.147], [2.75, 7.936, 22.863], [9.293, 2.933, 20.552], [7.999, 7.931, 22.874], [9.474, 7.932, 24.257], [2.582, 6.004, 19.395], [6.658, 6.15, 20.971], [5.47, 7.925, 22.679], [8.329, 2.679, 24.691], [9.477, 0.932, 24.256], [5.515, 6.178, 24.638], [2.263, 2.562, 19.169], [0.219, 4.434, 22.666], [6.447, 0.872, 19.951], [0.347, 1.651, 18.774], [1.37, 6.177, 21.068], [0.272, 2.685, 24.623], [9.145, 2.782, 18.332], [2.764, 6.608, 14.99], [4.218, 4.433, 24.26], [5.514, 9.682, 24.628], [10.439, 7.744, 17.224], [4.199, 6.311, 20.556], [2.753, 0.933, 22.861], [6.418, 2.716, 21.04], [4.218, 7.932, 24.26], [10.175, 6.101, 16.328], [1.634, 9.544, 20.828], [10.148, 1.09, 20.616], [2.749, 4.438, 22.863], [0.27, 6.183, 24.624], [5.938, 8.772, 17.191], [0.224, 0.939, 22.665], [4.219, 0.932, 24.258], [2.348, 2.679, 17.122], [1.359, 2.536, 21.013], [8.001, 0.932, 22.871], [7.825, 6.272, 19.278], [3.072, 2.684, 24.674], [3.072, 6.186, 24.679], [10.386, 4.66, 15.382], [0.02, 5.482, 12.587], [6.226, 7.56, 18.779], [6.049, 3.476, 17.68], [1.786, 8.274, 16.5], [3.008, 9.762, 20.1], [2.98, 7.337, 16.319], [9.073, 4.728, 18.796], [4.15, 5.587, 12.805], [1.044, 7.426, 18.92], [5.498, 2.414, 18.664], [8.09, 8.634, 15.429], [7.015, 9.72, 15.597], [0.369, 7.566, 10.492], [5.177, 3.93, 16.594], [2.784, 5.197, 13.874], [9.697, 4.781, 13.662], [7.501, 7.506, 16.306], [1.434, 2.613, 15.913], [1.46, 5.008, 12.531], [1.695, 4.012, 15.056], [4.125, 9.791, 21.14], [6.363, 4.716, 18.734], [2.945, 0.592, 19.35], [4.271, 8.18, 16.274], [10.413, 3.095, 16.405]]}, "structure_after_r2SCAN": {"cell_angstrom": [10.5, 10.5, 30.0], "elements": "O Si Si O O Si Si O O Si O O O O O O Si Si O O O O O Si O O O O O Si O O Si Si Si O O O O O Si O Si O O Si O Si O O O O O O Si Si Si O Si O Si O O O O O Si Si Si O O O O O O O Hf O O Hf Hf O Hf O Hf O O Hf O O O Hf O O Hf O Hf O O Hf O O O O Hf O O O Hf Hf O O O Hf O Hf O Hf O O O Hf O Hf O Hf O O O Hf O O Hf O O Hf O Hf O O O Hf O O Ga P O P O P P O O O O P O O O Ga O O P O O O O O O O", "tags": "01110110100100100000110011110000010110001101001101000110001101001101100012212112121121211212222111121122221221122221211121122112121112212211212211111111111111111111111111", "positions_angstrom": [[3.617, 1.126, 7.443], [0.128, 0.736, 11.724], [7.725, 0.592, 11.799], [7.86, 0.829, 10.19], [2.63, 7.328, 5.616], [5.799, 5.671, 12.152], [2.998, 1.467, 11.523], [6.095, 4.151, 5.853], [6.666, 6.871, 12.856], [1.507, 3.139, 6.239], [9.418, 0.23, 6.07], [2.544, 8.726, 9.987], [2.141, 4.634, 6.0], [0.182, 6.115, 6.062], [6.005, 2.855, 10.22], [10.441, 2.784, 5.906], [6.279, 2.517, 6.043], [1.749, 6.162, 6.392], [7.219, 9.412, 6.922], [8.988, 1.961, 7.993], [3.566, 10.472, 11.78], [9.184, 1.014, 12.437], [2.459, 2.173, 5.342], [8.832, 9.543, 7.022], [6.343, 4.159, 12.413], [4.793, 8.231, 11.207], [8.462, 7.482, 11.04], [2.39, 8.152, 12.4], [9.32, 8.074, 6.626], [2.61, 7.685, 8.712], [4.846, 8.746, 6.383], [6.202, 2.205, 7.642], [6.778, 5.261, 6.844], [7.7, 8.034, 12.4], [9.443, 6.507, 6.998], [10.438, 1.106, 10.147], [6.563, 1.534, 12.387], [1.699, 2.822, 7.834], [9.465, 6.393, 8.629], [7.808, 2.2, 5.592], [0.857, 8.145, 11.91], [5.956, 6.052, 10.554], [3.26, 8.761, 6.159], [0.145, 6.984, 12.87], [5.09, 1.649, 5.327], [9.194, 1.832, 6.368], [2.866, 1.648, 9.926], [3.37, 8.942, 11.369], [9.324, 9.931, 8.521], [9.89, 5.305, 11.126], [3.969, 6.852, 9.025], [2.619, 8.9, 7.637], [6.53, 4.688, 8.343], [0.286, 9.629, 11.976], [5.724, 2.783, 11.81], [3.077, 2.262, 8.47], [6.088, 8.315, 7.289], [6.265, 6.781, 6.799], [9.611, 6.69, 10.208], [1.48, 1.543, 12.126], [3.602, 1.123, 5.812], [4.112, 2.527, 12.092], [8.343, 5.433, 6.499], [1.749, 6.509, 8.0], [7.27, 9.547, 12.04], [8.602, 8.267, 13.748], [5.746, 3.326, 8.72], [9.142, 0.885, 9.21], [5.218, 7.333, 9.923], [5.972, 8.356, 8.922], [3.092, 10.142, 5.309], [4.138, 3.494, 8.57], [4.02, 4.07, 19.457], [0.673, 8.015, 22.364], [0.722, 9.766, 24.318], [9.679, 6.354, 20.519], [2.088, 9.764, 22.844], [9.848, 9.137, 15.683], [3.894, 8.611, 18.969], [7.337, 2.757, 22.862], [10.837, 8.021, 20.231], [5.925, 1.012, 22.374], [5.799, 4.51, 20.265], [1.793, 1.447, 14.85], [9.928, 4.508, 23.954], [8.652, 1.202, 19.028], [8.78, 9.762, 24.384], [10.822, 4.681, 20.301], [9.495, 7.872, 18.462], [8.448, 4.507, 22.575], [7.924, 3.076, 16.93], [7.337, 6.258, 22.862], [3.523, 9.762, 24.378], [8.782, 6.262, 24.384], [2.088, 2.763, 22.841], [7.13, 9.668, 20.705], [5.708, 8.178, 20.267], [1.633, 4.496, 18.77], [3.518, 6.393, 17.157], [7.34, 9.759, 22.858], [10.01, 9.767, 20.436], [6.132, 10.272, 18.22], [5.967, 2.758, 24.334], [5.921, 4.507, 22.376], [2.086, 6.264, 22.844], [3.203, 8.015, 22.56], [9.724, 2.998, 20.269], [8.451, 8.009, 22.57], [9.927, 8.01, 23.954], [3.01, 6.057, 19.097], [7.099, 6.22, 20.664], [5.922, 8.003, 22.375], [8.781, 2.757, 24.387], [9.929, 1.011, 23.953], [5.967, 6.256, 24.334], [2.687, 2.636, 18.89], [0.671, 4.513, 22.362], [6.827, 0.95, 19.71], [0.762, 1.683, 18.512], [1.805, 6.25, 20.76], [0.724, 2.764, 24.319], [9.54, 2.81, 18.094], [3.128, 6.66, 14.717], [4.67, 4.512, 23.956], [5.966, 9.76, 24.325], [10.864, 7.844, 16.948], [4.631, 6.382, 20.247], [3.205, 1.012, 22.558], [6.849, 2.808, 20.732], [4.67, 8.011, 23.956], [10.594, 6.2, 16.056], [2.078, 9.631, 20.515], [10.566, 1.134, 20.348], [3.201, 4.516, 22.56], [0.723, 6.262, 24.32], [6.284, 8.853, 16.953], [0.676, 1.017, 22.362], [4.671, 1.01, 23.954], [2.754, 2.745, 16.844], [1.797, 2.622, 20.717], [8.454, 1.01, 22.567], [8.264, 6.334, 18.972], [3.524, 2.763, 24.37], [3.524, 6.265, 24.375], [10.65, 4.66, 15.261], [0.149, 5.456, 12.488], [6.646, 7.624, 18.5], [6.492, 3.531, 17.371], [2.195, 8.362, 16.202], [3.453, 9.848, 19.794], [3.377, 7.411, 16.021], [9.508, 4.783, 18.498], [4.256, 5.582, 12.513], [1.482, 7.5, 18.62], [5.946, 2.45, 18.332], [8.448, 8.724, 15.24], [7.394, 9.824, 15.412], [0.483, 7.519, 10.434], [5.633, 3.999, 16.281], [2.966, 5.212, 13.663], [9.887, 4.706, 13.569], [7.887, 7.594, 16.119], [1.803, 2.642, 15.678], [1.595, 5.037, 12.349], [1.979, 4.051, 14.826], [4.562, 9.882, 20.842], [6.8, 4.769, 18.434], [3.383, 0.676, 19.046], [4.673, 8.237, 15.937], [10.782, 3.077, 16.202]]}, "run_times": ["melt and quench of 2 cells with the learned potential PET-MAD, 64 runs (170 atoms): 2,056 to 5,456 s each on 4 vCPUs (AMD EPYC, Intel Xeon).", "r²SCAN relaxation, 127 runs (170 atoms): 117 to 1,226 s each on 16 vCPUs (AMD EPYC, Intel Xeon).", "HSE06 single point, 4 runs (170 atoms): 515 to 1,251 s each on 16 vCPUs (AMD EPYC, Intel Xeon)."]}